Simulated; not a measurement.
{"capacitor": "A film of wurtzite Al₀.₆₇Sc₀.₃₃N (0001), 8 cation planes thick, at +2% strain, between Ti-ended TiN(111) electrodes", "model": "It's a periodic stack at 0 K, which starts as one domain with abrupt, coherent interfaces, though the search may move their outermost anions. One slab of the electrode joins the film's top to the next image's bottom, which shorts the capacitor. The cell's area is 28.8 Å², each plane has 3 of the film's cations, and the electrodes are strained onto it. The alloy is one ordered arrangement, with the same composition in every layer, and its rarer cations in zigzag chains of neighbours across the film, so its gap can differ from a random alloy's. The strain is biaxial, and counted from the stress-free polar bulk. Below, the bulk is a crystal that is held at the film's lattice in the plane, and relaxed across it. Unless a change is named, the film starts stoichiometric, in whole bilayers. Polarisation is counted from the flat, layered form's, so it points to the metal-polar face.", "method": "Plane-wave PAW DFT in VASP 6.6.1 at 520 eV, with 5 irreducible k-points, Gaussian smearing of 0.15 eV and no spin. For each face the learned potential PET-MAD proposed structures, from a basin-hopping search of the registry and the outermost atoms' places, at one orientation of the electrode. Where it found several low ones, they were ranked by three DFT steps each, in a film of 6 cation planes whose middle was held as in the bulk. The whole stack's atoms and its third cell vector were then relaxed in r²SCAN+rVV10, with PET-MAD proposing the steps. Every other method is a single point on that structure. A barrier is the distance from the Fermi level to the film's band edge, extrapolated to its outermost cations along the straight line of the electrostatic potential at its middle's atoms, whose slope is the field. In a polar (001) fluorite that line is fitted with a tail from each face, which falls to 31% a plane, so its field is the one that the middle would have without the faces' distortions. r²SCAN+rVV10's edges are those of a crystal that repeats the film's middle, on a Γ-centred mesh and without spin–orbit coupling. Each other method's edges are those, moved by its difference from r²SCAN+rVV10 in the bulk. r²SCAN+rVV10, PBEsol, LDA and RPBE, whose gaps are too small, are each self-consistent in the whole stack, as is TASK, whose gap is wider. The values with HSE06's edges keep r²SCAN+rVV10's potential and Fermi level in the stack. The polarisation is the Berry phase of the crystal that repeats the middle, and the displacement field adds the electrons' response to the film's field, by PBEsol's optical permittivity. A layer's offset is null where it lacks a fifth or more of the bulk's anions. A contact is a pair within 1.2 times the sum of its covalent radii, and isn't a bond where anions lie between two metals.", "known_errors": "These ideal interfaces miss our marks against measured ones, which are rough, oxidised and full of defects. Our 52 barriers with HSE06's edges are a mean of 0.6 eV (28%) off, counting three that we couldn't calculate as wholly wrong, and their changes between electrodes 0.47 eV (94%), with 71% of signs right. In GaN the Fermi level always came out too near the valence band, by up to 1.2 eV. In our own tests, HSE06 in the whole stack differed from its edges alone by a mean of 0.15 eV, and by up to 0.7 (25%). An electrode twice as thick moved two stacks' barriers by up to 0.07 eV (3%), and Quantum ESPRESSO matched VASP's PBEsol barriers to a mean of 0.01 eV (under 1%). The barriers' changes on switching also miss our mark. Eight are a mean of 0.7 eV (130%) from measured ones, which is worse than guessing no change. SrRuO₃'s screening length on BaTiO₃ is 2.1 and 3.4 times two measured ones. An electrode twice as thick moved two stacks' changes by 0.05 eV (14 and 10%). Faces of nearly the same energy can have very different barriers, and the search can miss a lower one. Between HfO₂, Hf₀.₅Zr₀.₅O₂ and ZrO₂ on one electrode, beyond the usual shift between those films, 30% of the barriers differed by over 0.25 eV (14% of their mean), and the worst by 2.5 eV, which can reverse the change on switching. So such a difference may come from the face that was found, and not from the film or electrode.", "numerical_checks": "The relaxation took 5 DFT points, and left a largest force of 0.020 eV/Å. A single point with spin ended with no moment over 0.05 µB. A finer k-mesh moves PBEsol's barriers by up to 0.007 eV (0.3% of its gap), and the voltage across the film from 0.938 to 0.934 V (by 0%).", "doubts": ["Some of these results are doubtful; see the notes after them."], "the_film's_bulk": {"lattice": "held at the film's in the plane", "atoms_in_its_cell": 12, "that_cell's_r²SCAN+rVV10_edges_A": [5.749, 5.77, 4.833], "angles_deg": [90.0, 90.0, 119.9], "gaps_eV": {"r²SCAN+rVV10": 2.73, "PBEsol": 2.26, "LDA": 2.22, "RPBE": 2.4, "TASK": 3.35, "HSE06": 3.6}, "the_polar_phase's_r²SCAN+rVV10_polarisation_across_the_film_uC_per_cm2": 91.0, "its_PBEsol_optical_permittivity": 5.82}, "the_electrodes": {"crystal": "rock-salt TiN", "face": "Ti-ended TiN(111)", "r²SCAN+rVV10_bulk_a_b_c_A": [4.222, 4.222, 4.222], "principal_strains_to_fit_the_film_percent": [-3.2, -3.7], "atomic_planes": 7, "atoms_in_its_first_plane": {"Ti": 4}}, "on_switching": {"about": "The downward state is the upward one inverted. Each polarity has its own lowest interfaces, so these include any change in their bonding or registry, which a real electrode may not follow. The effective screening length is ε₀ times the barrier's change over the displacement field's, and is negative where that bonding outweighs the imperfect screening.", "either_electrode": {"electron_barrier_with_the_polarisation_pointing_away_less_towards_it_eV": {"r²SCAN+rVV10": -1.05, "PBEsol": -0.94, "LDA": -0.9, "RPBE": -0.97, "TASK": -1.17, "the_methods_agree_in_sign": "yes", "PBEsol_on_a_finer_k-mesh": -0.93}, "r²SCAN+rVV10_effective_screening_length_A": -0.045}}, "polarised_upwards": {"outcome": "It stays polar, with 110% of the bulk's polarisation across its middle.", "between_the_outermost_cation_planes_A": 17.08, "barriers_at_the_bottom_and_top_eV": {"HSE06's edges on r²SCAN+rVV10's line-up": {"for_electrons": [0.78, 1.83], "for_holes": [3.13, 2.08]}, "r²SCAN+rVV10": {"for_electrons": [0.45, 1.5], "for_holes": [2.59, 1.54]}, "PBEsol": {"for_electrons": [0.3, 1.24], "for_holes": [2.27, 1.33]}, "LDA": {"for_electrons": [0.28, 1.18], "for_holes": [2.24, 1.34]}, "RPBE": {"for_electrons": [0.37, 1.34], "for_holes": [2.34, 1.37]}, "TASK": {"for_electrons": [0.66, 1.83], "for_holes": [3.0, 1.83]}, "PBEsol_on_a_finer_k-mesh": {"for_electrons": [0.3, 1.23], "for_holes": [2.27, 1.34]}}, "upward_field_in_the_film_MV_per_cm": {"r²SCAN+rVV10": 6.1, "PBEsol": 5.5, "LDA": 5.3, "RPBE": 5.7, "TASK": 6.8}, "r²SCAN+rVV10_in_the_middle": {"upward_polarisation_of_its_structure_at_no_field_uC_per_cm2": 99.9, "upward_displacement_field_uC_per_cm2": 103.0, "strain_across_the_film_percent": 1.1}, "r²SCAN+rVV10_cation_planes_from_the_bottom": {"height_A": [0.0, 2.43, 4.86, 7.31, 9.75, 12.19, 14.63, 17.08], "cations'_offset_above_their_layer's_anions_A": [0.59, 0.47, 0.47, 0.47, 0.48, 0.48, 0.47, 0.5], "that_offset_in_the_bulk_A": [0.43, 0.43, 0.43, 0.43, 0.43, 0.43, 0.43, 0.43], "states_at_the_Fermi_level_per_eV_and_cation": [0.057, 0.0088, 0.00083, 0.00014, 0.0003, 0.0012, 0.0069, 0.022], "cations'_mean_Bader_charge_e": [2.13, 2.23, 2.23, 2.23, 2.23, 2.23, 2.23, 1.74]}, "r²SCAN+rVV10_interfaces": {"bottom": {"outermost_cations_to_the_electrode's_first_plane_A": 2.42, "that_plane's_buckling_A": 0.1, "outermost_non-metals'_heights_beyond_those_cations_A": {"N": [0.15, 0.79, 0.82]}, "contacts_from_the_film_to_the_electrode": [{"pair": "N–Ti", "per_nm2": 24.3, "shortest_and_mean_A": [2.22, 2.32]}, {"pair": "Al–Ti", "per_nm2": 13.9, "shortest_and_mean_A": [2.61, 2.84]}, {"pair": "Sc–Ti", "per_nm2": 13.9, "shortest_and_mean_A": [2.67, 3.18]}], "Bader_charge_of_the_electrode's_nearer_half_e_per_nm2": 5.59, "outermost_non-metals'_mean_Bader_charges_e": {"N": -2.18}, "search": "PET-MAD relaxed 192 structures, and DFT tried 3. In J/m² over the chosen one they had 0.00, 0.32, 0.38 in r²SCAN+rVV10, roughly, and 0.00, 0.27, 0.32 on PET-MAD."}, "top": {"outermost_cations_to_the_electrode's_first_plane_A": 2.57, "that_plane's_buckling_A": 0.23, "outermost_non-metals'_heights_beyond_those_cations_A": {"N": [-0.51, -0.51, -0.47]}, "contacts_from_the_film_to_the_electrode": [{"pair": "Sc–Ti", "per_nm2": 24.3, "shortest_and_mean_A": [2.77, 3.71]}, {"pair": "Al–Ti", "per_nm2": 20.9, "shortest_and_mean_A": [2.98, 3.0]}], "Bader_charge_of_the_electrode's_nearer_half_e_per_nm2": 0.43, "outermost_non-metals'_mean_Bader_charges_e": {"N": -2.24}, "search": "PET-MAD relaxed 192 structures, and DFT tried 4. In J/m² over the chosen one they had 0.00, 0.38, 0.55, 0.38 in r²SCAN+rVV10, roughly, and 0.00, 0.01, 0.03, 0.08 on PET-MAD."}}, "r²SCAN+rVV10_structure": {"formula": "N36Sc8Al16Ti16", "cell_A": [[5.749, 0.0, 0.0], [-2.875, 5.003, 0.0], [0.148, 0.029, 29.431]], "atoms_x_y_z_A": "Ti 1.79 3.31 -4.83; Ti 0.37 0.81 -4.82; Ti -1.08 3.33 -4.82; Ti 3.22 0.80 -4.82; N 4.66 1.65 -3.64; N 3.23 4.18 -3.61; N 1.81 1.64 -3.59; N 0.34 4.14 -3.59; Ti 1.78 4.99 -2.46; Ti 3.24 2.55 -2.44; Ti 0.35 2.45 -2.44; Ti -1.07 4.99 -2.36; N 1.76 3.19 -0.82; N 4.63 1.81 -0.79; N 2.01 0.00 -0.15; Al -0.03 3.32 -0.01; Al 2.85 1.69 -0.01; Sc 5.66 0.01 0.01; N 0.13 3.13 1.84; N 3.00 1.88 1.84; N 5.59 0.01 2.17; Sc 2.01 0.00 2.29; Al -0.97 1.74 2.49; Al 1.91 3.28 2.49; N -1.05 1.84 4.35; N 1.83 3.17 4.35; N 2.10 0.01 4.48; Sc 5.70 0.01 4.76; Al 0.02 3.30 4.92; Al 2.90 1.71 4.92; N 0.09 3.20 6.79; N 2.97 1.82 6.79; N 5.61 0.01 6.93; Sc 1.98 0.01 7.25; Al -0.96 1.72 7.34; Al 1.91 3.30 7.34; N -1.03 1.82 9.22; N 1.84 3.20 9.22; N 2.07 0.01 9.39; Sc 5.69 0.01 9.70; Al 0.02 3.29 9.78; Al 2.90 1.72 9.78; N 0.10 3.20 11.65; N 2.97 1.82 11.65; N 5.61 0.01 11.85; Sc 2.01 0.01 12.14; Al -0.97 1.74 12.22; Al 1.90 3.28 12.22; N -1.05 1.84 14.09; N 1.83 3.18 14.09; N 2.09 0.01 14.31; Sc 5.68 0.01 14.52; Al 0.03 3.28 14.69; Al 2.91 1.73 14.69; N 0.10 3.15 16.57; N 2.98 1.86 16.57; N 5.52 0.01 16.61; Sc 1.95 0.01 17.03; Al 1.91 3.33 17.10; Al -0.96 1.69 17.11; Ti 1.98 5.00 19.57; Ti 3.35 2.48 19.61; Ti 0.49 2.54 19.61; Ti 1.94 0.00 19.80; N 1.94 3.35 20.82; N 3.40 0.84 20.83; N -0.95 3.32 20.83; N 0.49 0.86 20.83; Ti -0.93 1.68 22.04; Ti 0.51 4.18 22.05; Ti 1.94 1.69 22.05; Ti -2.38 4.18 22.05; N 1.94 0.01 23.32; N 0.50 2.51 23.33; N 4.82 0.01 23.34; N 3.38 2.51 23.34"}}, "notes_on_the_results": {"doubts": ["In this stack, in PBEsol and LDA a band edge at a face is within 0.3 eV of the Fermi level or past it, which may pin those methods there."]}, "run_times": ["r²SCAN+rVV10 relaxation of the film's bulk crystal in VASP, 2 runs (12 atoms): 1,216 to 1,844 s each on 32 vCPUs (AMD EPYC).", "r²SCAN+rVV10, PBEsol, LDA, RPBE, TASK band edges of the film's bulk crystal in VASP (12 atoms): 65 s on 32 vCPUs (AMD EPYC).", "HSE06 band edges of the film's bulk crystal in VASP (12 atoms): 1,201 s on 32 vCPUs (AMD EPYC).", "r²SCAN+rVV10 Berry phases and PBEsol optical permittivity of the film's bulk crystal in VASP (12 atoms): 685 s on 32 vCPUs (AMD EPYC).", "r²SCAN+rVV10 relaxation of an electrode's bulk crystal in VASP (8 atoms): 752 s on 16 vCPUs (AMD EPYC).", "search for an interface's structure with the learned potential PET-MAD, 2 runs (52 atoms): 227 to 230 s each on 32 vCPUs (AMD EPYC, Intel Xeon).", "first relaxation of a capacitor with the learned potential PET-MAD, 7 runs (64 to 76 atoms): 12 to 19 s each on 8 vCPUs (AMD EPYC, Intel Xeon).", "r²SCAN+rVV10 relaxation of a capacitor in VASP, with steps from PET-MAD, 7 runs (64 to 76 atoms): 650 to 1,335 s each on 32 vCPUs (AMD EPYC).", "r²SCAN+rVV10 single point of a capacitor in VASP, with Bader charges by critic2 (76 atoms): 312 s on 32 vCPUs (AMD EPYC).", "PBEsol, LDA, RPBE single points of a capacitor in VASP (76 atoms): 405 s on 32 vCPUs (AMD EPYC).", "PBEsol single point of a capacitor in VASP (76 atoms): 345 s on 32 vCPUs (AMD EPYC).", "r²SCAN+rVV10 single point of a capacitor with spin in VASP (76 atoms): 888 s on 32 vCPUs (AMD EPYC).", "TASK single point of a capacitor in VASP (76 atoms): 545 s on 32 vCPUs (AMD EPYC).", "r²SCAN+rVV10 band edges and Berry phase of a crystal that repeats the film's middle in VASP (12 atoms): 84 s on 32 vCPUs (AMD EPYC)."]}